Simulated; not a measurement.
{"film": "amorphous In–Ga oxide (In:Ga = 1:5)", "defect": "one added H", "method": "Plane-wave PAW DFT in VASP 6.6.1, with the potentials In_d, Ga_d_GW, Zn, O and H, at 450 eV, in a periodic amorphous cell of about 72 metal atoms, made self-consistent at the one k-point (¼, ¼, ¼). Each run begins with a rough one in PBEsol, which in a charged cell gives a BRMIX warning, as it starts from neutral atoms. Every run is a single point at a structure that r²SCAN relaxed in our DFT code, in a cell that a learned potential had quenched. A defect's structure is a minimum from a search about one site. It needn't be the lowest there, nor its charge the stable one. The cell has one defect for about 100 O, and a uniform background cancels any charge. Its O are matched to the perfect film's by the least movement, which also names any vacant site, and a distance from the defect is from the nearest of that site and its H. r²SCAN and LAK are meta-GGAs, and HSE06 is a screened hybrid. A quadrupole coupling, as NMR sees it, is C_Q = eQV_zz/h, where V_zz is the largest principal value in size of the electric field gradient at the nucleus, with the atoms at rest and no spin. η is that tensor's asymmetry, from 0 to 1, and near 1 the sign of C_Q means little. Q is 2.85783 for ²H, −25.58 for ¹⁷O, 772 for ¹¹⁵In, 107 for ⁷¹Ga and 122 for ⁶⁷Zn, in mb (Pyykkö, Mol. Phys. 116, 1328, 2018), the last good to 8%. The cores are frozen, so their polarisation is left out. The atoms described are any H, any hydroxyl's O, the nearest metal to any H on metal and, where electrons are trapped, the nearby metal or pair of metals whose spheres gain most s electrons in r²SCAN. Beside an H, those must also match the metals that hold the electrons in our DFT code. If that leaves no O or no metal, the most changed one is added, which is that within 4 Å whose 1s level the defect moves most, up or down. In, Ga and Zn count as bonded to O within 2.65, 2.35 and 2.5 Å, and to H within 2.45, 2.2 and 2.25, and H to O within 1.3.", "film's_making": "The film is modelled by 8 cubic, periodic and stoichiometric cells of 180 atoms, with no surface and no hydrogen of their own. A learned potential cooled each from a melt, at 10 K/ps from 1,900 to 700 K, at no pressure. r²SCAN relaxed the cells to zero pressure, though a cube keeps a shear stress of about 1 GPa, and aged them: it put a vacancy (neutral, and +2) or a proton at each O, or a hydride beside each metal atom, relaxed, undid that and relaxed again, and kept any form that was over 0.04 eV lower with no O–O or metal–metal bond. A wider search can still find lower ones. A sputtered or ALD film isn't made so, and its structure may differ.", "known_errors": "Against PySCF's r²SCAN with all electrons in 11 small molecules, the gradients at In, Ga and Zn were on average 10 to 12% too small with the usual potentials, and 2 to 4% with semicore ones, which free the next s and p shells. With either they were about 4% too small at O, and 3% too large at H. In four cells of amorphous InGaZnO₄, semicore potentials raised In's by 10%, Ga's by 9% and Zn's by 4%. No value here is corrected for that. In five defects' cells with the usual potentials, a cutoff of 600 eV or four k-points moved an element's in r²SCAN by under 1% on average. No larger cell was tried, and no second code has repeated a film.", "lab_check": "Against seven measured couplings of Zn, Ga and O in crystalline oxides and hydroxides, r²SCAN's median miss was 20%, which misses our bar of 15%, LAK's 20% and HSE06's 18%. r²SCAN's were 20 to 26% too small at three Ga, 43% at the one Zn, and up to 17% too large at three O. With semicore potentials, which we tried afterwards, its median miss was 18%. We found none at In or H, or in a film.", "series": "Quadrupole couplings: added H atoms in amorphous In–Ga oxide (In:Ga = 1:5)", "cell": {"name": "cell 8, site 99", "atoms_with_no_defect": "In12 Ga60 O108", "side_Å": 12.98, "film's_density_g/cm³": 5.5}, "charge": "+1", "hydrogen_is": "a hydroxyl", "atoms_within_4_Å_of_the_defect_or_described_below,_by_their_numbers_in_this_cell,_xyz_in_Å": "H 180: 0.00 0.00 0.00; O 121: -0.63 -0.16 0.73; O 137: 1.36 -0.39 -1.20; Ga 41: -2.39 -0.27 -0.23; O 99: -1.58 0.27 -1.85; Ga 58: 0.73 -2.11 -1.39; Ga 38: 0.14 -1.99 1.82; O 177: -0.38 -2.68 0.02; In 7: -0.29 1.14 2.51; In 10: 2.83 -0.09 0.39; O 94: 1.80 1.47 1.81; O 141: 2.07 -1.71 1.44; Ga 68: 1.86 1.11 -2.27; O 89: -2.90 1.38 0.42; O 98: 2.61 1.80 -0.68; O 130: 0.34 -0.75 3.15; O 179: -0.21 -2.05 -2.92; Ga 26: -0.88 -0.34 -3.51; O 112: -3.30 -1.30 1.06; Ga 37: 2.12 2.98 0.66; O 95: -0.96 3.10 2.14; O 101: -1.73 3.35 -1.02; O 79: -2.19 0.46 3.30; O 72: 0.92 2.62 -2.87", "nuclei": [{"nucleus": "²H of atom 180", "is": "a hydroxyl's H", "neighbours_(and_how_many_O_each_metal_has)": "nearest O at 0.981 and 1.86 Å; its O has Ga at 2.00 Å (5 O), In at 2.23 Å (6 O), Ga at 2.26 Å (6 O)", "C_Q_MHz": {"r²SCAN": 0.242, "LAK": 0.24, "HSE06": 0.243}, "η": {"r²SCAN": 0.04, "LAK": 0.04, "HSE06": 0.04}}, {"nucleus": "¹⁷O of atom 121", "is": "a hydroxyl's O", "neighbours_(and_how_many_O_each_metal_has)": "Ga at 2.00 Å (5 O), In at 2.23 Å (6 O), Ga at 2.26 Å (6 O); H at 0.981 Å", "from_the_defect_Å": 0.98, "in_the_perfect_film": "Ga at 1.86 Å (4 O), Ga at 1.94 Å (6 O), In at 2.13 Å (6 O)", "moved_from_there_Å": 0.18, "in_the_perfect_film_in_r²SCAN": {"C_Q_MHz": 3.81, "η": 0.38}, "C_Q_MHz": {"r²SCAN": -5.12, "LAK": -5.4, "HSE06": -5.12}, "η": {"r²SCAN": 0.61, "LAK": 0.53, "HSE06": 0.64}}, {"nucleus": "⁷¹Ga of atom 38", "is": "the most changed metal within 4 Å", "neighbours": "O at 1.83, 1.97, 1.99, 2.00, 2.08 and 2.26 Å; nearest metal Ga at 2.83 Å", "from_the_defect_Å": 2.69, "in_the_perfect_film": "O at 1.86, 1.94, 1.97, 2.01, 2.03 and 2.29 Å; nearest metal Ga at 2.91 Å", "moved_from_there_Å": 0.19, "in_the_perfect_film_in_r²SCAN": {"C_Q_MHz": -14.3, "η": 0.66}, "C_Q_MHz": {"r²SCAN": 27.2, "LAK": 27.6, "HSE06": 27.9}, "η": {"r²SCAN": 0.74, "LAK": 0.74, "HSE06": 0.76}}], "other_atoms_within_4_Å": {"columns": "the atom (and its neighbours), its distance from the defect in Å, C_Q in MHz in the perfect film in r²SCAN, the same here in r²SCAN, LAK and HSE06, and η here in r²SCAN", "rows": ["O 137 (InGa2) 1.86 5.00 -4.73 -4.53 -4.85 0.62", "Ga 41 (5 O, was 4 O) 2.41 17.1 -17.3 -17.6 -18.0 0.90", "O 99 (InGa2) 2.45 5.32 5.31 4.98 5.50 0.44", "Ga 58 (4 O) 2.63 13.6 12.3 12.3 12.8 0.86", "O 177 (Ga3) 2.71 4.44 4.69 4.45 4.79 0.57", "In 7 (6 O) 2.78 -138 230 228 241 0.92", "In 10 (6 O, was 5 O) 2.86 252 -168 -167 -177 0.95", "O 94 (In2Ga2) 2.95 -1.94 -1.93 -1.93 1.92 0.97", "O 141 (In3Ga) 3.05 2.84 2.51 2.43 2.56 0.81", "Ga 68 (5 O) 3.14 13.5 -9.8 -9.8 -10.1 0.66", "O 89 (Ga3) 3.24 3.09 4.32 4.03 4.51 0.31", "O 98 (InGa2) 3.25 -4.78 5.05 4.76 5.22 0.79", "O 130 (In2Ga) 3.26 5.21 6.00 5.63 6.19 0.37", "O 179 (Ga3) 3.58 5.61 5.41 4.98 5.63 0.06", "Ga 26 (5 O) 3.63 9.4 8.9 8.7 9.1 0.51", "O 112 (Ga3) 3.70 5.13 5.36 5.01 5.57 0.25", "Ga 37 (4 O) 3.72 33.9 32.7 32.5 33.7 0.47", "O 95 (InGa2) 3.89 5.98 6.03 5.60 6.28 0.40", "O 101 (InGa2) 3.91 3.43 3.95 3.64 4.09 0.29", "O 79 (InGa2) 3.99 4.40 4.52 4.25 4.65 0.56", "O 72 (InGa2) 3.99 5.40 5.51 5.15 5.73 0.25"]}, "run_times": ["r²SCAN ground state, with core levels and field gradients, in VASP, 2 runs (180 to 181 atoms): 735 to 1,000 s each on 16 vCPUs (AMD EPYC, Intel Xeon).", "LAK ground state, with core levels and field gradients, in VASP (181 atoms): 952 s on 16 vCPUs (AMD EPYC).", "HSE06 ground state, with core levels and field gradients, in VASP (181 atoms): 3,423 s on 16 vCPUs (AMD EPYC)."]}